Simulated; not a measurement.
{"material": "amorphous SiO₂/largely crystalline HfO₂ with an oxide layer of 50% Ba and 50% Mg", "family": "dipole layers between amorphous silica and largely crystalline hafnia", "design": {"dopant": "Ba", "codopant": "Mg", "share": 50}, "added_cations_1e14_per_cm2": {"Ba": 3.63, "Mg": 3.63}, "method": "Learned potentials made this structure. NEP89 quenched the two films, and PET-MAD relaxed them, and then, with every mass set to 25 u, melted the middle of the stack at 5000 K, held it at 3200 K for 4.5 ps, cooled it to 1400 K in 9 ps and then to 100 K, and relaxed it. r²SCAN at 500 eV (PAW, Γ point, dipole correction) then relaxed it for up to 12 steps, towards 0.12 eV/Å. Atoms tagged 0 stayed where the potentials put them, and those tagged 2 moved as one body. The undoped stacks' and crystalline oxides' values were calculated beforehand in the DFT code, with the same PAW files. A threshold shift is the vacuum step of a blank, which is the same stack with a layer of HfO₂, less this stack's.", "check_against_measurements": "This method missed its check: for six elements, differences between mean shifts were 0.32 V off, where 0.25 was allowed and predicting no change gives 0.44. That supports a large change's direction, and not its size. The other quantities are unchecked. No measured shift was compared for Ba.", "limits": "There is no silicon channel, gate metal or fixed charge, and the layer was put at the interface by hand. The potentials have no explicit long-range electrostatics. PET-MAD's energies favour large dipoles more than r²SCAN's do, so it probably exaggerates differences between layers. The slab's free faces can set its gap. The melt's height is fixed by an assumed volume for each oxide, which the added thickness mostly repeats.", "note": "This is one small glass. Its step scatters from glass to glass by 0.6 to 1.2 V, depending on the layer, so only the mean of many is a prediction. A state's shares are as the DFT code divides it among the atoms, and another division would give other shares.", "zero_of_the_shifts": "The blank only adds HfO₂ to HfO₂, which should shift nothing, yet its vacuum step lies 0.26 ± 0.05 V from that of the stack with no layer, for an unknown cause. So the zero of these shifts is unsure by about that much, and those from the blank were mostly more negative than the measured ones.", "threshold_shift_of_all_cells_V": {"mean": -0.983, "standard_error": 0.074, "cells": 128, "mean_from_the_stack_with_no_layer": -0.718}, "r2SCAN": {"vacuum_step_hafnia_less_silica_eV": -0.376, "slab_gap_eV": 4.237, "highest_filled_state_shares": {"O": 0.95, "Si": 0.0, "Hf": 0.04, "Ba": 0.0, "Mg": 0.0}, "lowest_empty_state_shares": {"O": 0.62, "Si": 0.12, "Hf": 0.02, "Ba": 0.2, "Mg": 0.04}, "threshold_shift_V": -1.124, "largest_force_left_eV_per_angstrom": 0.108, "dopants": {"Ba": {"effective_coordination_number": 6.0, "oxygen_bond_angstrom": 2.773, "share_of_its_oxygens_on_Si": 0.64, "share_of_its_oxygens_on_Hf": 0.56}, "Mg": {"effective_coordination_number": 3.73, "oxygen_bond_angstrom": 1.996, "share_of_its_oxygens_on_Si": 0.77, "share_of_its_oxygens_on_Hf": 0.31}}, "Si_O_Si_bridges": 40, "oxygens_on_one_Si": 16, "O_O_bonds": 0}, "structure_from_the_learned_potentials": {"cell_angstrom": [10.5, 10.5, 29.0], "elements": "O Si O O O O Si O O O Si O O O Si O O Si O Si O Si O O O Si O Si Si O Si Si O O O O Si O O O O O Si O O O O O Si Si Si Si O O O O O O O O Si O O Si Si Si O O Si O Si O O Hf O Hf Hf Hf Hf O Hf O Hf Hf O O Hf O Hf O Hf O Hf O O Hf O O O Hf O Hf O O O O O O O O O O Hf O O O O O O O O O O O Hf Hf Hf O Hf O O Hf O O O O Hf O Hf O Hf O O O O O Ba O Mg Mg Ba Mg O Mg O O O Ba Ba O", "tags": "0101000010011010010001010111010000100011110111101101010110111110100100111122112212211212121122221111122122211221212221111222122111121211122221211111111111111111", "positions_angstrom": [[2.121, 7.28, 5.269], [6.38, 8.616, 10.004], [10.264, 1.556, 8.004], [4.639, 0.102, 15.825], [2.691, 8.242, 7.759], [8.355, 8.876, 6.824], [4.831, 10.38, 6.153], [0.05, 10.174, 6.044], [8.253, 1.417, 15.742], [6.27, 8.581, 8.392], [0.687, 0.964, 6.781], [3.283, 0.665, 9.913], [1.554, 2.58, 9.835], [10.127, 7.461, 5.64], [4.018, 8.832, 12.046], [0.096, 8.623, 8.056], [5.405, 4.219, 6.419], [6.164, 5.573, 10.06], [1.073, 3.748, 7.609], [0.381, 2.865, 8.764], [3.674, 9.359, 5.575], [8.711, 3.975, 10.852], [3.021, 3.514, 5.746], [6.557, 7.078, 10.407], [0.8, 4.905, 5.285], [5.919, 5.547, 15.51], [9.549, 6.459, 14.268], [4.56, 0.615, 14.292], [0.868, 6.426, 5.853], [3.779, 4.757, 13.379], [1.425, 3.586, 6.034], [3.498, 0.993, 8.376], [4.831, 1.484, 5.679], [4.603, 10.494, 7.745], [7.692, 9.417, 10.503], [6.742, 6.724, 6.662], [9.913, 8.779, 6.594], [4.023, 2.496, 7.978], [4.263, 9.72, 13.38], [4.079, 7.253, 12.495], [3.314, 1.673, 14.124], [9.554, 5.077, 11.807], [6.857, 8.356, 6.906], [5.042, 9.116, 10.824], [10.298, 9.231, 11.179], [9.795, 3.687, 9.628], [7.49, 4.691, 10.01], [1.055, 6.288, 7.472], [4.826, 5.849, 12.837], [9.649, 6.46, 12.711], [1.317, 7.613, 8.362], [8.729, 9.112, 11.745], [0.813, 2.128, 5.631], [0.717, 7.028, 12.347], [2.126, 0.716, 7.523], [1.266, 10.298, 15.47], [1.554, 0.99, 11.969], [6.137, 9.443, 5.91], [8.157, 2.76, 11.668], [1.396, 7.344, 9.94], [1.055, 8.244, 11.304], [3.498, 2.796, 11.415], [9.634, 5.788, 17.825], [5.452, 5.758, 7.032], [9.581, 2.338, 15.264], [3.242, 7.932, 6.241], [4.287, 6.706, 6.426], [2.446, 8.959, 11.659], [4.372, 2.923, 6.435], [5.309, 5.519, 8.639], [2.464, 1.678, 10.915], [8.613, 7.524, 12.078], [2.654, 4.401, 18.138], [7.718, 5.743, 18.394], [2.574, 3.382, 21.71], [4.324, 4.796, 22.195], [4.401, 5.585, 18.419], [9.393, 3.055, 19.627], [4.324, 10.043, 22.209], [6.078, 5.908, 21.915], [6.305, 8.658, 19.542], [9.573, 3.378, 21.714], [0.824, 4.793, 22.195], [2.423, 8.705, 19.605], [2.599, 9.712, 17.861], [2.574, 0.656, 21.913], [9.61, 9.0, 19.483], [4.323, 8.669, 23.681], [1.045, 0.611, 17.257], [7.82, 3.42, 23.668], [4.451, 0.438, 17.925], [0.615, 7.573, 19.341], [9.575, 2.127, 23.297], [2.573, 8.63, 21.725], [4.32, 3.424, 23.666], [0.825, 10.041, 22.209], [0.374, 2.286, 16.247], [8.134, 7.742, 18.757], [0.621, 2.023, 19.119], [1.053, 5.856, 18.373], [9.891, 9.992, 17.779], [7.826, 4.794, 22.199], [0.824, 6.228, 23.726], [2.788, 1.77, 17.625], [4.325, 0.985, 23.726], [6.071, 3.383, 21.711], [6.072, 8.631, 21.726], [0.776, 4.492, 19.965], [7.778, 2.02, 20.002], [0.825, 0.983, 23.727], [0.827, 3.422, 23.666], [5.834, 1.417, 13.647], [2.574, 7.374, 23.305], [4.358, 4.429, 20.087], [7.83, 6.227, 23.729], [9.574, 0.65, 21.918], [6.076, 0.656, 21.915], [8.481, 3.543, 17.902], [4.287, 1.81, 19.654], [1.222, 5.923, 16.356], [0.89, 9.946, 20.124], [9.575, 5.906, 21.911], [9.572, 8.627, 21.724], [4.324, 6.229, 23.725], [6.019, 2.892, 19.64], [7.823, 10.041, 22.211], [6.074, 2.131, 23.296], [7.927, 4.708, 20.11], [2.456, 2.906, 19.464], [7.846, 9.828, 20.144], [4.339, 9.572, 19.935], [2.575, 2.132, 23.295], [2.958, 6.995, 18.623], [2.573, 5.908, 21.91], [4.557, 5.976, 16.331], [5.858, 3.923, 15.324], [7.15, 2.964, 16.556], [7.824, 0.982, 23.731], [9.576, 7.374, 23.305], [0.824, 8.669, 23.681], [6.076, 7.377, 23.306], [5.867, 6.74, 19.112], [7.82, 8.668, 23.682], [7.242, 6.029, 16.331], [6.054, 4.304, 18.081], [9.996, 1.82, 13.819], [2.64, 8.108, 15.647], [8.389, 10.018, 13.003], [9.72, 5.495, 15.861], [8.058, 1.431, 13.025], [2.658, 3.762, 15.662], [1.286, 0.927, 13.83], [5.917, 9.483, 17.825], [4.56, 2.888, 12.995], [8.867, 3.788, 15.328], [5.929, 6.187, 13.983], [6.024, 1.766, 17.731], [2.107, 4.879, 11.108], [7.882, 9.339, 15.974], [5.265, 5.168, 11.388]]}, "structure_after_r2SCAN": {"cell_angstrom": [10.5, 10.5, 29.0], "elements": "O Si O O O O Si O O O Si O O O Si O O Si O Si O Si O O O Si O Si Si O Si Si O O O O Si O O O O O Si O O O O O Si Si Si Si O O O O O O O O Si O O Si Si Si O O Si O Si O O Hf O Hf Hf Hf Hf O Hf O Hf Hf O O Hf O Hf O Hf O Hf O O Hf O O O Hf O Hf O O O O O O O O O O Hf O O O O O O O O O O O Hf Hf Hf O Hf O O Hf O O O O Hf O Hf O Hf O O O O O Ba O Mg Mg Ba Mg O Mg O O O Ba Ba O", "tags": "0101000010011010010001010111010000100011110111101101010110111110100100111122112212211212121122221111122122211221212221111222122111121211122221211111111111111111", "positions_angstrom": [[2.121, 7.28, 5.269], [6.392, 8.593, 9.996], [10.264, 1.556, 8.004], [4.787, -0.0, 15.721], [2.691, 8.242, 7.759], [8.355, 8.876, 6.824], [4.831, 10.38, 6.153], [0.05, 10.174, 6.044], [8.416, 1.292, 15.563], [6.27, 8.581, 8.392], [0.687, 0.964, 6.781], [3.327, 0.651, 9.906], [1.568, 2.551, 9.814], [10.127, 7.461, 5.64], [4.049, 8.741, 12.001], [0.096, 8.623, 8.056], [5.405, 4.219, 6.419], [6.204, 5.548, 10.031], [1.073, 3.748, 7.609], [0.381, 2.865, 8.764], [3.674, 9.359, 5.575], [8.72, 3.951, 10.853], [3.021, 3.514, 5.746], [6.558, 7.054, 10.398], [0.8, 4.905, 5.285], [6.1, 5.418, 15.364], [9.561, 6.46, 14.255], [4.678, 0.502, 14.198], [0.868, 6.426, 5.853], [3.872, 4.685, 13.335], [1.425, 3.586, 6.034], [3.498, 0.993, 8.376], [4.831, 1.484, 5.679], [4.603, 10.494, 7.745], [7.707, 9.39, 10.484], [6.742, 6.724, 6.662], [9.913, 8.779, 6.594], [4.023, 2.496, 7.978], [4.344, 9.588, 13.34], [4.13, 7.153, 12.405], [3.434, 1.55, 14.016], [9.562, 5.026, 11.826], [6.857, 8.356, 6.906], [5.043, 9.085, 10.776], [10.315, 9.184, 11.145], [9.816, 3.677, 9.643], [7.548, 4.698, 9.966], [1.055, 6.288, 7.472], [4.906, 5.772, 12.772], [9.656, 6.425, 12.695], [1.317, 7.613, 8.362], [8.752, 9.057, 11.71], [0.813, 2.128, 5.631], [0.72, 6.981, 12.326], [2.126, 0.716, 7.523], [1.451, 10.105, 15.352], [1.597, 0.88, 11.906], [6.137, 9.443, 5.91], [8.133, 2.738, 11.65], [1.401, 7.311, 9.928], [1.066, 8.199, 11.295], [3.498, 2.773, 11.406], [9.852, 5.596, 17.725], [5.452, 5.758, 7.032], [9.757, 2.205, 15.114], [3.242, 7.932, 6.241], [4.287, 6.706, 6.426], [2.472, 8.873, 11.657], [4.372, 2.923, 6.435], [5.309, 5.519, 8.639], [2.479, 1.645, 10.894], [8.627, 7.464, 12.014], [2.88, 4.249, 18.011], [7.922, 5.59, 18.243], [2.811, 3.195, 21.55], [4.562, 4.609, 22.036], [4.621, 5.432, 18.282], [9.607, 2.896, 19.466], [4.561, 9.856, 22.049], [6.316, 5.721, 21.756], [6.533, 8.5, 19.377], [9.81, 3.191, 21.554], [1.061, 4.607, 22.036], [2.651, 8.541, 19.454], [2.818, 9.566, 17.724], [2.811, 0.469, 21.753], [9.837, 8.831, 19.329], [4.56, 8.482, 23.521], [1.263, 0.446, 17.132], [8.057, 3.234, 23.508], [4.678, 0.296, 17.813], [0.846, 7.414, 19.175], [9.812, 1.94, 23.138], [2.81, 8.443, 21.566], [4.558, 3.237, 23.507], [1.062, 9.855, 22.049], [0.56, 2.1, 16.085], [8.355, 7.589, 18.569], [0.838, 1.867, 18.966], [1.276, 5.693, 18.235], [10.108, 9.837, 17.633], [8.063, 4.607, 22.039], [1.061, 6.041, 23.567], [2.999, 1.622, 17.5], [4.562, 0.798, 23.566], [6.308, 3.197, 21.552], [6.309, 8.444, 21.566], [1.014, 4.324, 19.819], [8.02, 1.845, 19.844], [1.062, 0.797, 23.568], [1.064, 3.236, 23.506], [5.937, 1.294, 13.517], [2.812, 7.188, 23.145], [4.602, 4.266, 19.934], [8.067, 6.041, 23.569], [9.811, 0.464, 21.758], [6.313, 0.469, 21.755], [8.667, 3.377, 17.743], [4.529, 1.658, 19.515], [1.42, 5.768, 16.204], [1.119, 9.776, 19.961], [9.813, 5.719, 21.751], [9.809, 8.44, 21.564], [4.561, 6.042, 23.565], [6.27, 2.746, 19.484], [8.06, 9.854, 22.051], [6.312, 1.945, 23.136], [8.119, 4.525, 19.945], [2.681, 2.746, 19.329], [8.078, 9.651, 19.981], [4.572, 9.408, 19.778], [2.812, 1.946, 23.135], [3.179, 6.846, 18.451], [2.81, 5.721, 21.751], [4.754, 5.835, 16.201], [6.05, 3.802, 15.125], [7.332, 2.835, 16.397], [8.062, 0.796, 23.571], [9.813, 7.187, 23.145], [1.062, 8.482, 23.521], [6.313, 7.19, 23.147], [6.09, 6.579, 18.974], [8.057, 8.481, 23.522], [7.426, 5.863, 16.194], [6.252, 4.152, 17.903], [10.135, 1.698, 13.66], [2.926, 7.974, 15.58], [8.428, 9.93, 12.988], [9.925, 5.365, 15.752], [8.102, 1.351, 12.99], [2.844, 3.616, 15.575], [1.421, 0.787, 13.77], [6.135, 9.331, 17.662], [4.688, 2.797, 12.905], [9.076, 3.67, 15.187], [6.062, 6.119, 13.859], [6.248, 1.622, 17.581], [2.126, 4.853, 11.137], [8.167, 9.146, 15.83], [5.326, 5.071, 11.334]]}, "run_times": ["melt and quench of 2 cells with the learned potential PET-MAD, 64 runs (160 atoms): 2,010 to 4,848 s each on 4 vCPUs (AMD EPYC, Intel Xeon).", "r²SCAN relaxation, 128 runs (160 atoms): 110 to 1,041 s each on 16 vCPUs (AMD EPYC, Intel Xeon).", "HSE06 single point, 4 runs (160 atoms): 398 to 559 s each on 16 vCPUs (AMD EPYC)."]}